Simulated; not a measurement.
{"formula": "Ga2GeTe", "space_group": "I-42d", "property": "point defect", "of": {"defect": "Te on Ge's site"}, "method": {"name": "r²SCAN+rVV10 supercell at one k-point, searched from several starting structures in PBEsol, corrected for its size, and set against HSE06's band edges", "program": "VASP 6.6.1, with our DFT code for the band edges and the permittivity, and pydefect 0.10.1 for the correction", "known_error": "This sort of defect wasn't checked systematically, but donors' levels deeper than 0.1 eV were 0.4 eV from measured ones on average, and anion vacancies' 0.6 eV; formation energies were 0.5 eV off for Schottky and Frenkel pairs, nearly all in halides, and a like calculation of neutral oxygen vacancies was 0.8 eV off."}, "notes": ["Charges from +2 to 0 were calculated, in a supercell of 48 atoms whose images lie 11.1 Å apart. There, at one mean-value k-point, away from Γ, VASP relaxed seven defect structures with PBEsol, and then, with r²SCAN+rVV10, the best at each charge that the defect held. A relaxation stops, often at its first step in the second functional, once it is predicted to gain under 4 meV more in the first or 8 meV in the second, and that gain is counted. One that runs out of steps may have up to 50 meV left. The size correction (after Kumagai and Oba) uses a static permittivity of 15.7 to 16.3 by axis.", "Only the nearest neighbours are listed, so longer bonds may be left out.", "The remaining notes are on the crystal's structure and ground state.", "Without spin–orbit coupling, a narrow gap in r²SCAN+rVV10 of a compound of Sb, Te, Hg or Tl can be too wide as well as too narrow.", "With spin–orbit coupling a gap in r²SCAN+rVV10 is usually too narrow, so it needn't be nearer the real one than the gap without."], "caution": "Some of these results are doubtful; see the notes after them.", "values": {"host_band_gap_eV": 1.13, "stable_charges": [2, 1, 0], "further_charges_may_be_stable": true, "transition_levels": [{"charges": "+2/+1", "above_valence_band_eV": 1.12, "below_conduction_band_eV": 0.01, "kind": "shallow donor"}, {"charges": "+1/0", "above_valence_band_eV": 1.13, "below_conduction_band_eV": 0.0, "kind": "shallow donor"}], "formation_energy_with_fermi_level_at_valence_band_top_eV": {"+2": 0.19, "+1": 1.31, "0": 2.44}, "formation_energy_with_fermi_level_in_mid_gap_eV": 1.32, "growth_for_these_energies": {"favours_the_defect": "most", "chemical_potentials_from_elements_at_0_K_eV": {"Te": -0.77, "Ge": -0.01}, "in_equilibrium_with": ["solid GaTe from the Materials Project"]}, "opposite_growth": {"chemical_potentials_from_elements_at_0_K_eV": {"Te": -0.9, "Ge": 0.0}, "in_equilibrium_with": ["elemental Ga", "elemental Ge"], "adds_to_formation_energy_eV": 0.13}}, "structure": {"cell": {"a": 5.934, "c": 11.879}, "sites": [["Ga", "8d", 0.2056, 0.25, 0.125], ["Ge", "4a", 0, 0, 0], ["Te", "4b", 0, 0, 0.5]], "relaxed_in": "r²SCAN+rVV10", "starting_structure": "a calculated one from the Alexandria database"}, "ground_state": {"method": "r²SCAN+rVV10", "program": "our DFT code", "energy_above_hull_meV_per_atom": 0, "magnetic_order": "none"}, "notes_on_the_results": {"notes": ["Aligned by the mean electrostatic potential, HSE06's valence-band top lies 0.13 eV below r²SCAN+rVV10's, and its conduction-band bottom 0.23 eV above r²SCAN+rVV10's, whose gap is 0.77 eV with the supercell's settings. These values leave out spin–orbit coupling, which narrows the ground state's gap by 0.17 eV. Unless it is said below, a deep level stays put while those edges move, so its depth changes by that edge's shift.", "The level (+2/+1) is shallow: no deeper state of its electron was found by a search that began in PBEsol, and a hydrogen-like model with a calculated band mass of 0.072 free-electron masses binds it by roughly 0.015 eV. The level (+1/0) is shallow: no deeper state of its electron was found by a search that began in PBEsol, and a hydrogen-like model with a calculated band mass of 0.072 free-electron masses binds it by under 0.01 eV.", "At a charge of +2, it has 4 Ga at 2.71 Å, where Ge had 4 Ga at 2.43 Å.", "No run was made at a negative charge, since the search stops where PBEsol shows no level of the defect's own for more electrons, so such a state isn't ruled out."]}, "run_times": {"this_property": ["Our DFT code, r²SCAN single point, 2 runs (8 atoms): 12 s (75 k-points) and 16 s (200 k-points) on 4 vCPUs (Intel Xeon).", "Our DFT code, r²SCAN single point with band energies, 3 runs (8 atoms): from 6 s (5×5×5 k-mesh, bands at 4 k-points) to 23 s (147 k-points, bands at 3 k-points) on 4 vCPUs, summing to 51 s.", "Our DFT code, HSE06 single point with band energies (8 atoms, 75 k-points, bands at 3 k-points): 58 s on 16 vCPUs (AMD EPYC).", "Our DFT code, r²SCAN DFPT Γ-point phonons, permittivity and Born charges with their ground state (8 atoms, 200 k-points, further k-points of its own for the field's response): 3.3 min on 4 vCPUs (AMD EPYC 9R45).", "pydefect, finite-size charge corrections, 4 runs: 2 to 3 s each on 4 vCPUs, summing to 9 s.", "Its runs, timed or not, include those on the perfect crystal, and any on an element, but not those behind its hull of competing phases."]}}